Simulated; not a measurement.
{"formula": "Sr2NiRh", "space_group": "R3m", "property": "altermagnetism and spin splitting", "method": {"name": "r²SCAN+rVV10", "program": "dft", "known_error": "Its classing of a given order agreed with a second analysis for all 137 antiferromagnets in our tests, so it is as sure as the calculated order and structure."}, "notes": ["In the calculated order, spins are parallel out to 7.22 Å, and opposed in all of the Ni–Rh pairs at 8.02 Å and in none of the Ni–Ni pairs at 8.33 Å. The real crystal's pattern can be another."], "caution": "The crystal's structure or ground state is in some doubt; see the notes after the results.", "structure": {"cell": {"a": 4.166, "c": 24.036}, "sites": [["Sr", "3a", 0, 0, 0], ["Sr", "3a", 0, 0, 0.1645], ["Ni", "3a", 0, 0, 0.4154], ["Rh", "3a", 0, 0, 0.7491]], "relaxed_in": "r²SCAN+rVV10", "starting_structure": "a calculated one from the Alexandria database"}, "values": {"is_altermagnet": false, "largest_spin_moment_within_a_sphere_μB": 0.2}, "ground_state": {"method": "r²SCAN+rVV10", "program": "dft", "energy_above_hull_meV_per_atom": 0, "magnetic_order": "antiferromagnetic", "kind_of_order_is_decided_in_this_method": false}, "notes_on_the_results": {"notes": ["It isn't an altermagnet, since a translation takes one spin's atoms to the other's, which makes the two spins' bands the same at every k-point. None of the orders that were searched is one.", "The remaining notes are on the crystal's structure and ground state.", "The magnetic order is undecided, since the lowest states are too close to rank with confidence. DFT often gives a metal weak moments that the real one lacks, so this one's may not be real."]}}